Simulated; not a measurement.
{"formula": "NbN", "space_group": "Fm-3m", "property": "dilute substitutional solute", "of": {"solute": "Ru"}, "method": {"name": "r²SCAN supercell, relaxed in a fixed cell and corrected for its strain", "program": "dft", "known_error": "In pure non-magnetic metals, plain r²SCAN missed 22 measured heats of solution by 0.13 eV on average and up to 0.5, 32 changes of volume by 0.6 Å³ and up to 3.8, with transition metals' the worst, and 18 bindings with a vacancy by 0.07 eV and up to 0.2, and all three heats at saturation were 0.3 to 0.7 eV too high; no compound was checked."}, "notes": ["One atom of Ru took the place of one of Nb or N in a supercell of 54 atoms that repeats every 9.4 Å, and the atoms were relaxed in the fixed cell. Each of two unlike sites was calculated.", "No site between the atoms was calculated. Each relaxation kept its starting symmetry, so a lower form with less would have been missed. Zero-point motion and the entropy of vibrations are left out.", "The remaining notes are on the crystal's structure and ground state.", "A real form can lie above another if it is made at high pressure or temperature. DFT can also misrank two forms, as r²SCAN puts rutile above anatase, and hcp Co above bcc."], "caution": "Some of these results are doubtful; see the notes after them.", "structure": {"cell": {"a": 4.411}, "sites": [["Nb", "4a", 0, 0, 0], ["N", "4b", 0.5, 0.5, 0.5]], "relaxed_in": "r²SCAN", "starting_structure": "a measured one from the Crystallography Open Database"}, "values": {"replaces": "Nb", "heat_of_solution_from_its_element_eV": 2.78, "chemical_potential_of_the_replaced_atom_for_that_heat_from_its_element_eV": -0.69, "heat_of_solution_at_saturation_eV": 2.83, "change_of_volume_Å3_per_solute_atom": -1.3, "strongest_binding_with_a_neighbouring_vacancy_that_is_not_rare_at_that_chemical_potential_eV": null}, "ground_state": {"method": "r²SCAN", "program": "dft", "energy_above_hull_meV_per_atom": 231, "magnetic_order": "none"}, "notes_on_the_results": {"notes": ["With a vacancy of N at 2.21 Å, a check fails. The crystal itself has a lower form, into which the defect lets it relax. With the atom put back, the supercell of 54 atoms relaxes to 21 meV per atom under the crystal, or 1.16 eV in all. There N has moved furthest, by 0.24 Å, and to within 0.1 Å the space group is I4mm. So any figure below for the binding energy is only as calculated, and doesn't count as a value.", "Its heat of solution on Nb is 2.78 eV, counted from hcp Ru (space group P6_3/mmc). That is for the growth of the host that favours the solute most, with a chemical potential, counted from the element at 0 K, of −0.69 eV for Nb, in equilibrium with solid Nb₅N₆ from the Materials Project. It would be 3.82 eV on N, in the growth that favours each. At saturation the heat on Nb is 2.83 eV, with chemical potentials, counted from the elements at 0 K, of −0.05 eV for Ru and −0.69 eV for Nb, in equilibrium with solid Nb₅N₆ from the Materials Project and solid Nb₃Ru₅ from our own calculations. That heat depends on how stable solid Nb₃Ru₅ really is, for which only a predicted structure was used. The higher that is, the less dissolves. The host lies 128 meV per atom above its competing phases, which set the chemical potentials. Its own atoms' are on average that much higher, and one element's may be several times that, which would shift the heats.", "Relaxing moves the nearest atoms: 6 N by 0.03 Å inwards on average. By the cell's stress and the host's bulk modulus, each atom of Ru would shrink the crystal by 1.3 Å³, or 13% of a mean atom's volume. The Ru has next to no moment.", "Its binding energy with a vacancy of N at 2.21 Å is 0.47 eV, so they attract. There the Ru, which is on Nb, moves 0.57 Å towards the empty site, which is 26% of the way. With other neighbours it is −0.31 eV for Nb at 3.12 Å. Each is counted from the solute and the vacancy in cells of their own, with every cell corrected for its strain. A lone vacancy takes −1.14 eV on N and −0.74 eV on Nb, in the growth for which the heat of solution is given. A kind that takes over 0.3 eV more than the cheapest is rare, and its binding doesn't count.", "With a vacancy of Nb at 3.12 Å, a check fails. The crystal itself has a lower form, into which the defect lets it relax. With the atom put back, the supercell of 54 atoms relaxes to 26 meV per atom under the crystal, or 1.38 eV in all. There Nb has moved furthest, by 0.24 Å, and to within 0.1 Å the space group is Imm2. That bears on no value, but does on any figure above for that site or pair.", "The remaining notes are on the crystal's structure and ground state.", "The crystal lies 231 meV per atom above another structure of this formula, one built by analogy with a form of TaN, in space group P-62m.", "Another structure of this formula, one from the Materials Project in space group P-6m2, lies 225 meV per atom below the crystal."]}, "run_times": {"this_property": ["Choice of a supercell: 3 s on 16 vCPUs (AMD EPYC).", "r²SCAN single point, 5 runs: from 5 s (2 atoms, 18×18×18 k-mesh) to 57 s (53 atoms, 6×6×6 k-mesh) on 4 vCPUs, summing to 1.8 min.", "r²SCAN single point, 14 runs: from 15 s (53 atoms, 3×3×3 k-mesh, spin-polarised) to 1.7 min (53 atoms, 6×6×6 k-mesh) on 16 vCPUs (AMD EPYC), summing to 9.3 min.", "r²SCAN relaxation in a fixed cell, 10 runs (3×3×3 k-mesh): from 12 s (54 atoms, 6 steps) to 85 s (53 atoms, 18 steps) on 16 vCPUs, summing to 5.6 min.", "r²SCAN relaxation in a fixed cell (53 atoms, 3×3×3 k-mesh, 8 steps): 3 s on one H100 GPU.", "r²SCAN relaxation in a fixed cell (54 atoms, 3×3×3 k-mesh, 4 steps): 23 s on 4 vCPUs (AMD EPYC 9R45).", "Together these used 4.1 vCPU-hours and 3 s of an H100.", "Its runs, timed or not, include those on the perfect crystal, but not any shared ones behind its elements' energies and its competing phases."]}}